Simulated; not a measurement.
{"formula": "C19H24N4O2", "space_group": "P1", "property": "refractive index and optical absorption", "method": {"name": "r²SCAN+rVV10 by independent particles, moved to HSE06's gap, without excitons, local fields, phonons or spin–orbit coupling", "program": "dft", "known_error": "In our tests on three crystals of molecules or rare-gas atoms the refractive index was 6 to 9% too high, partly because their relaxed cells are denser than the measured ones."}, "notes": ["Local fields, which are strong in a molecule or a molecular ion, would lower the index most along its bonds, and can halve the birefringence, though they hardly changed a carbonate's.", "The onsets rest on HSE06's gap, which is too narrow in such crystals, and leave out excitons, which lower a real edge and so take back much of that error, or reverse it. In our two tests, that gap lay 0.3 and 0.4 eV above the measured edge of absorption.", "The remaining notes are on the crystal's structure and ground state.", "In a crystal of molecules, the gap in r²SCAN+rVV10 was typically 35 to 45% narrower than by G₀W₀ in our tests."], "caution": "The crystal's structure or ground state is in some doubt; see the notes after the results.", "structure": {"cell": {"a": 4.592, "b": 9.151, "c": 10.539, "alpha": 76.66, "beta": 84.83, "gamma": 77.16}, "sites": [["C", "1a", 0, 0, 0], ["C", "1a", 0.0308, 0.3341, 0.5514], ["C", "1a", 0.0736, 0.2119, 0.4735], ["C", "1a", 0.1433, 0.8367, 0.8465], ["C", "1a", 0.1465, 0.9803, 0.3319], ["C", "1a", 0.1813, 0.0971, 0.9319], ["C", "1a", 0.2545, 0.2175, 0.3593], ["C", "1a", 0.2892, 0.1031, 0.2889], ["C", "1a", 0.3267, 0.9335, 0.7782], ["C", "1a", 0.3459, 0.0637, 0.8208], ["C", "1a", 0.695, 0.3855, 0.063], ["C", "1a", 0.734, 0.4759, 0.8245], ["C", "1a", 0.7067, 0.5872, 0.5896], ["C", "1a", 0.7684, 0.6252, 0.2654], ["C", "1a", 0.7871, 0.7636, 0.0353], ["C", "1a", 0.8068, 0.4803, 0.4933], ["C", "1a", 0.9276, 0.0896, 0.5143], ["C", "1a", 0.964, 0.9745, 0.4449], ["C", "1a", 0.9791, 0.8691, 0.958], ["H", "1a", 0.1468, 0.677, 0.1662], ["H", "1a", 0.1485, 0.5693, 0.367], ["H", "1a", 0.1263, 0.735, 0.8136], ["H", "1a", 0.1797, 0.8893, 0.2787], ["H", "1a", 0.2444, 0.3645, 0.5611], ["H", "1a", 0.1949, 0.1992, 0.9645], ["H", "1a", 0.3534, 0.4347, 0.925], ["H", "1a", 0.3744, 0.3101, 0.3268], ["H", "1a", 0.36, 0.5133, 0.7218], ["H", "1a", 0.4322, 0.108, 0.201], ["H", "1a", 0.4538, 0.907, 0.6915], ["H", "1a", 0.5393, 0.4408, 0.1305], ["H", "1a", 0.4893, 0.1396, 0.7691], ["H", "1a", 0.5418, 0.6862, 0.5417], ["H", "1a", 0.565, 0.829, 0.0562], ["H", "1a", 0.6098, 0.4469, 0.4671], ["H", "1a", 0.7409, 0.2613, 0.1009], ["H", "1a", 0.7577, 0.6823, 0.9784], ["H", "1a", 0.9034, 0.4247, 0.0593], ["H", "1a", 0.787, 0.0836, 0.603], ["H", "1a", 0.8989, 0.6297, 0.6092], ["H", "1a", 0.8477, 0.8807, 0.478], ["H", "1a", 0.8738, 0.0244, 0.0875], ["H", "1a", 0.9507, 0.2893, 0.6504], ["O", "1a", 0.4963, 0.6259, 0.2648], ["O", "1a", 1.0019, 0.4836, 0.8246], ["N", "1a", 0.5744, 0.4283, 0.9345], ["N", "1a", 0.581, 0.516, 0.7125], ["N", "1a", 0.9247, 0.6843, 0.1583], ["N", "1a", 0.9287, 0.5638, 0.3744]], "relaxed_in": "r²SCAN+rVV10", "starting_structure": "a measured one from the Crystallography Open Database"}, "values": {"refractive_index_at_long_wavelengths": 1.71, "electronic_permittivity": 2.91, "refractive_index_at_589_nm": 1.74, "refractive_index_at_589_nm_by_polarisation": {"at 45° from a": 1.6, "at 29° from b": 1.77, "at 50° from c": 1.84}, "birefringence_at_long_wavelengths": 0.225, "birefringence_at_589_nm": 0.249, "abbe_number": 31, "onset_of_direct_absorption_at_1_per_μm_eV": 5.0, "onset_above_band_gap_eV": 0.13, "onset_of_direct_absorption_at_10_per_μm_eV": 5.43, "direct_absorption_at_589_nm_per_μm": 0, "efficiency_of_an_ideal_solar_cell_0.5_μm_thick_by_direct_absorption_percent": 0.0}, "ground_state": {"method": "r²SCAN+rVV10", "program": "dft", "energy_above_hull_meV_per_atom": 125, "magnetic_order": "none"}, "notes_on_the_results": {"notes": ["Every transition is moved up by 0.95 eV, which makes the least direct gap 4.94 eV, as in HSE06. The band gap in HSE06 is 4.86 eV, and without phonons nothing is absorbed between the two.", "The transition across r²SCAN+rVV10's least direct gap, at Γ, is weak: its Kane energy 2|p|²/m is 0.07 eV, as a mean over polarisations. The first transition at that point whose mean Kane energy is 1 eV or more lies 0.79 eV higher.", "Some polarisation reaches 1 per μm at 4.96 eV, and at 5.19 eV all of them do, a spread of 0.23 eV. The first polarisation lies at 45° from a and the last at 48° from a, 83° apart.", "Up to 12 eV, the mean ε₂, smoothed by 0.1 eV, has a peak of 4.6 at 6.2 eV.", "The remaining notes are on the crystal's structure and ground state.", "The crystal's relaxation moved far from the starting structure.", "Its volume ends 8% smaller than in the measured structure from which it began. The calculation leaves out thermal and zero-point expansion."]}, "run_times": {"this_property": ["HSE06 single point with band energies (49 atoms, 16 k-points, bands at 5 k-points): 30 s on 16 vCPUs (AMD EPYC).", "r²SCAN+rVV10 single point with independent-particle optics (49 atoms, 48 k-points, 12-point k-mesh for the optics, 175 bands, k·p interpolation between the k-points): 38 s on 16 vCPUs (AMD EPYC).", "r²SCAN+rVV10 single point with independent-particle optics (49 atoms, 48 k-points, 1 k-point for the optics, 71 empty bands): 35 s on 16 vCPUs (AMD EPYC).", "Together these used 27 vCPU-minutes."]}}